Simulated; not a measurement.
{"formula": "Cs2BiInBr6", "space_group": "P2_1/c", "property": "relaxed structure and formation energy", "method": {"name": "r²SCAN+rVV10", "program": "dft"}, "notes": ["A learned potential took the relaxation's first steps, and DFT finished it. No distortion of lower symmetry was looked for, except any that an order of spins or orbitals brings, so the crystal may be unstable against one.", "The values with spin–orbit coupling rest on a further run, with no atom moved. All the others leave it out. In our tests on four compounds of Pb, formation energies lay 0.12 eV per atom below measured enthalpies on average without the coupling, and 0.03 below with it.", "The hull is built from a list of measured and predicted phases of these elements, in the same method. Most of those were relaxed by a learned potential and then loosely by DFT, which in a few left the potential's cell as it was.", "Without spin–orbit coupling, which lowers free atoms of Tl, Pb, Bi and Po, the cohesive energy is too high.", "A label such as Br1 counts that element's sites, in the structure's order.", "The formation energy is relative to bcc Cs, rhombohedral Bi, fcc In and solid Br₂.", "Its two gaps alone don't show whether spin–orbit coupling has inverted the bands.", "Without spin–orbit coupling, the gap in r²SCAN+rVV10 of a compound of Pb, Bi or Po can be far wider than the real one, as it is in PbTe and Bi₂Te₃.", "With spin–orbit coupling a gap in r²SCAN+rVV10 is usually too narrow, unless the bands are inverted, so it needn't be nearer the real one than the gap without."], "values": {"formation_energy_eV_per_atom": -1.342, "energy_above_hull_meV_per_atom": 66, "cohesive_energy_eV_per_atom": 2.91, "band_gap_eV": 1.2, "gap_is_direct": true, "least_direct_gap_eV": 1.2, "density_g_per_cm3": 4.52, "volume_Å3_per_atom": 39.23, "magnetic_order": "none", "formation_energy_with_spin_orbit_eV_per_atom": -1.307, "band_gap_with_spin_orbit_eV": 0.26, "least_direct_gap_with_spin_orbit_eV": 0.26, "dimensions_of_bonding": 3, "is_polar": false, "nearest_neighbours_Å": {"Bi–Br": 2.87, "In–Br": 3.08, "Cs–Br": 3.64}, "neighbours": {"Cs": "9 Br at 3.64 to 4.25 Å [1 more Br at 4.92 Å]", "Bi": "6 Br at 2.87 Å [BiBr₆ octahedron]", "In": "6 Br (2 at 3.08, 2 at 3.09 and 2 at 3.12 Å) [InBr₆ octahedron, angles 85 to 95°]", "Br1": "1 Bi at 2.87 Å, 1 In at 3.09 Å (Bi–Br–In 153°) and 3 Cs (1 at 3.71, 1 at 3.87 and 1 at 3.93 Å)", "Br2": "1 Bi at 2.87 Å, 1 In at 3.12 Å (Bi–Br–In 150°) and 3 Cs (1 at 3.64, 1 at 3.90 and 1 at 3.91 Å)", "Br3": "1 Bi at 2.87 Å, 1 In at 3.08 Å (Bi–Br–In 162°) and 3 Cs (1 at 3.68, 1 at 3.73 and 1 at 4.25 Å)"}, "lowest_mixture_of_other_formulas": [{"formula": "Cs3In2Br9", "space_group": "P6_3/mmc", "share_of_atoms": 0.7, "formation_energy_eV_per_atom": -1.537, "structure_is_from": "Alexandria"}, {"formula": "Cs3Bi2Br9", "space_group": "P6_3/mmc", "share_of_atoms": 0.233, "formation_energy_eV_per_atom": -1.427, "structure_is_by_analogy": true}, {"formula": "Bi", "share_of_atoms": 0.067}], "energy_above_that_mixture_meV_per_atom": 66}, "structure": {"cell": {"a": 7.873, "b": 8.494, "c": 14.175, "beta": 124.13}, "sites": [["Cs", "4e", 0.2213, 0.0694, 0.7479], ["Bi", "2a", 0, 0, 0], ["In", "2d", 0.5, 0, 0.5], ["Br", "4e", 0.1547, 0.2124, 0.4699], ["Br", "4e", 0.268, 0.685, 0.4676], ["Br", "4e", 0.301, 0.0045, 0.2412]], "relaxed_in": "r²SCAN+rVV10", "before_relaxation": {"source": "a calculated one from the Alexandria database", "space_group": "P2_1/c", "cell": {"a": 8.284, "b": 8.578, "c": 14.514, "beta": 124.76}, "sites": [["Cs", "4e", 0.234, 0.0579, 0.7496], ["Bi", "2a", 0, 0, 0], ["In", "2d", 0.5, 0, 0.5], ["Br", "4e", 0.1571, 0.2215, 0.4646], ["Br", "4e", 0.2456, 0.6943, 0.4638], ["Br", "4e", 0.3063, 0.012, 0.2379]]}}, "notes_on_the_results": {"notes": ["Through its 6 Br, Bi shares corners with 6 In. Through its 6 Br, In shares corners with 6 Bi. That count leaves out Cs.", "The Cs₃Bi₂Br₉ in the mixture lies 4 meV per atom below a measured form, which is in space group P-3m1 (COD 2106376).", "Another structure of this formula, one from the Materials Project in space group Fm-3m, lies 10 meV per atom above the crystal.", "No moments survive from a start with parallel spins.", "The band gap is direct, at Γ."], "on_the_method": {"known_error": "On compounds with a large volume per atom in our tests, it missed measured formation enthalpies by 0.06 eV per atom and volumes by 1.7% on average. Its competing phases and elements may have used any of our builds. Put on one zero, their energies agreed within 0.13 meV per atom in nine of ten, but about one magnetic run in fifty ended in another state."}}, "run_times": {"relaxation_and_ground_state": ["The learned potential PET-MAD, first guess at the structure, which DFT may not use (20 atoms): 15 s on 4 vCPUs (AMD EPYC).", "r²SCAN+rVV10 single point (20 atoms, 12 k-points, spin-polarised): 11 s on 16 vCPUs (AMD EPYC).", "r²SCAN+rVV10 single point (20 atoms, 8 k-points): 25 s on 4 vCPUs (Intel Xeon).", "r²SCAN+rVV10 relaxation, 2 runs (20 atoms): 10 s (12 k-points, 7 steps) and 31 s (60 k-points, 2 steps) on 16 vCPUs.", "r²SCAN+rVV10 single point with band energies, 2 runs (20 atoms, 12 k-points): 6 s (bands at 11 k-points) and 16 s (bands at 55 k-points) on 16 vCPUs (AMD EPYC).", "r²SCAN+rVV10+SOC single point with band energies, 2 runs (20 atoms, 8 k-points): 18 s (bands at 10 k-points) and 18 s (with a search for the band edges over many further k-points) on 16 vCPUs (AMD EPYC).", "Together these used 32 vCPU-minutes."]}}